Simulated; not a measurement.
{"formula": "TaCoNiRh", "space_group": "Pmmm", "property": "plasma frequency and Fermi velocity", "method": {"name": "r²SCAN", "program": "The DFT code and BoltzTraP2 26.3.1", "known_error": "In our tests on 28 metals, its plasma frequencies missed the measured ones by 13% in the median and were mostly too high, most of all in the magnets Fe and FeSn, at 1.7 and 2.6 times the measured."}, "notes": ["BoltzTraP2 interpolated the bands from 637 irreducible k-points. The sums over the Fermi surface are at 300 K, without spin–orbit coupling. The plasma frequency is Drude's, unscreened. All electrons are taken to have one mean free path λ, which isn't calculated. Correlations that make electrons heavier are left out.", "These are the figures of the magnetic order that is given, and can change much with that order.", "The remaining notes are on the crystal's structure and ground state.", "r²SCAN puts the magnetic metals Cr, Fe and Co too low in energy beside many of their compounds, so one that has been made can seem unstable, most of all where that element is among its competing phases.", "r²SCAN can give a metal moments that are too large, or that the real one lacks, and can choose the wrong order."], "values": {"plasma_frequency_eV": 3.47, "rms_fermi_velocity_1e5_m_per_s": 4.64, "resistivity_times_mean_free_path_1e-16_ohm_m2": 21.4, "lowest_plasma_frequency_eV": 3.09, "highest_plasma_frequency_eV": 3.72, "resistivity_times_mean_free_path_along_best_axis_1e-16_ohm_m2": 19.3, "resistivity_times_mean_free_path_along_worst_axis_1e-16_ohm_m2": 26.8, "spin_polarisation_of_current_percent": -37}, "structure": {"cell": {"a": 3.662, "b": 3.723, "c": 3.771}, "sites": [["Ta", "1a", 0, 0, 0], ["Co", "1f", 0.5, 0.5, 0], ["Ni", "1g", 0, 0.5, 0.5], ["Rh", "1d", 0.5, 0, 0.5]], "relaxed_in": "r²SCAN", "starting_structure": "a calculated one from the Alexandria database"}, "ground_state": {"method": "r²SCAN", "program": "dft", "energy_above_hull_meV_per_atom": 12, "magnetic_order": "ferromagnetic"}, "notes_on_the_results": {"notes": ["The plasma frequency is 3.72 eV along c, 3.59 along b and 3.09 along a, with a root mean square of 3.47.", "The resistivity times λ is 19.3 × 10⁻¹⁶ Ω m² along b, 19.7 along c and 26.8 along a, with a harmonic mean of 21.4.", "The mean plasma frequency is 1.94 eV for the majority spin and 2.88 eV for the minority spin, which add in squares. In these sums the two spins have 0.02 and 0.25 states per eV and atom, with root-mean-square velocities of 8.95 and 4.02 × 10⁵ m/s. With one relaxation time, the current's spin polarisation is 37%, in favour of the minority spin."]}, "run_times": {"this_property": ["r²SCAN single point with band energies, 3 runs (4 atoms, 4,056 k-points, spin-polarised): from 14 s (bands at 244 k-points) to 17 s (bands at 320 k-points) on 16 vCPUs (AMD EPYC), summing to 45 s.", "BoltzTraP2, band interpolation and Boltzmann transport, 2 runs (4 atoms, 11 bands): 15 s (244 irreducible k-points) and 17 s (637 irreducible k-points) on 4 vCPUs (AMD EPYC).", "Together these used 14 vCPU-minutes."]}}